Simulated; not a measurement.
{"formula": "Zn3Ta2O8", "space_group": "C2/c", "property": "spin–orbit splittings at the band edges", "method": {"name": "r²SCAN with spin–orbit coupling", "program": "dft", "known_error": "In our tests on 11 semiconductors with no atom heavier than tellurium, r²SCAN's split-off energies were typically 5% under the measured ones (in Carrier and Wei, arXiv:cond-mat/0403409), while its gaps are usually too narrow, and its spin splittings have had only one test against measurement (Sakano et al., arXiv:1205.3005)."}, "notes": ["The bands, and so the gap, were made self-consistent with spin–orbit coupling, with no atom moved.", "The crystal has an inversion, which with time reversal keeps every level twofold, so no band's spins are split.", "Coordinates of k are in the reciprocal axes of the conventional cell.", "The remaining notes are on the crystal's structure and ground state.", "In a wide-gap oxide of Ti, V, Nb, Ta, Mo or W, the gap in r²SCAN is typically 0 to 15% below the measured edge of absorption, by our tests."], "values": {"r²SCAN_gap_without_the_coupling_eV": 4.26, "r²SCAN_gap_with_the_coupling_eV": 4.25, "valence_top_at": "near k = (0.01, 0.34, −0.01)", "conduction_bottom_at": "Γ", "valence_spin_splitting_meV": 0, "valence_spin_splitting_coefficient_α_eV_Å": 0, "conduction_spin_splitting_meV": 0, "conduction_spin_splitting_coefficient_α_eV_Å": 0}, "measured": ["Measured: band gap 4.5 eV (powder, UV-Vis diffuse reflectance)."], "structure": {"cell": {"a": 8.865, "b": 8.411, "c": 9.504, "beta": 116.09}, "sites": [["Zn", "4e", 0, 0.2378, 0.25], ["Zn", "8f", 0.1579, 0.4778, 0.9954], ["Ta", "8f", 0.0813, 0.1424, 0.6272], ["O", "8f", 0.0401, 0.1014, 0.1045], ["O", "8f", 0.0547, 0.3639, 0.5905], ["O", "8f", 0.15, 0.1345, 0.8552], ["O", "8f", 0.1968, 0.3767, 0.3548]], "relaxed_in": "r²SCAN", "starting_structure": "a calculated one from the Materials Project"}, "ground_state": {"method": "r²SCAN", "program": "dft", "energy_above_hull_meV_per_atom": 0, "magnetic_order": "none"}, "notes_on_the_results": {"notes": ["Without the coupling, neither edge is a threefold level that lies clear of the other bands, so no split-off energy is given."]}, "run_times": {"this_property": ["r²SCAN+SOC single point with band energies (26 atoms, 32 k-points, with a search for the band edges): 19 min on 16 vCPUs (AMD EPYC)."]}}